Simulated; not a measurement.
{"formula": "AgInW2O8", "space_group": "P2/c", "property": "Bader charges", "method": {"name": "r²SCAN, with Bader's analysis of the density", "program": "our DFT code", "known_error": "In our tests on over 100 crystals, our DFT code's and VASP's mean charges of an element differed by 0.01 e in the median, and by about 0.3 e at most, in perchlorates, where our DFT code's match a calculation with all the electrons."}, "notes": ["Sites are numbered by element in the order of the structure's list, and are given only where an element's atoms differ by 0.05 e or more.", "A Bader charge is not an oxidation state: in a salt it's usually smaller, and in an alloy it also counts how the atoms share the space.", "Our own script averages the atoms' charges, and gives any maximum of the density on a bond between two like atoms of a non-metal or metalloid to those atoms.", "The values leave out spin–orbit coupling.", "The remaining notes are on the crystal's structure and ground state.", "r²SCAN puts Cu's and Ag's filled d levels too high, so such a compound's gap is typically 0.8 to 1.5 eV too narrow, and can close."], "structure": {"cell": {"a": 10.271, "b": 5.84, "c": 5.039, "beta": 90.84}, "sites": [["Ag", "2e", 0, 0.186, 0.25], ["In", "2f", 0.5, 0.1858, 0.25], ["W", "4g", 0.2597, 0.3223, 0.7549], ["O", "4g", 0.1476, 0.1319, 0.6197], ["O", "4g", 0.1714, 0.4051, 0.0622], ["O", "4g", 0.369, 0.3961, 0.4514], ["O", "4g", 0.3847, 0.1234, 0.8963]], "relaxed_in": "r²SCAN", "starting_structure": "a calculated one from the Materials Project"}, "values": {"mean_charges_e": {"Ag": 0.83, "In": 2.05, "W": 3.08, "O": -1.13}, "charges_of_unlike_sites_e": {"O1": -0.97, "O2": -1.13, "O3": -1.24, "O4": -1.19}, "mean_basin_volumes_Å3": {"Ag": 17.8, "In": 11.5, "W": 9.1, "O": 13.0}}, "ground_state": {"method": "r²SCAN", "program": "our DFT code", "energy_above_hull_meV_per_atom": 0, "magnetic_order": "none"}, "run_times": {"this_property": ["Our DFT code, r²SCAN single point with Bader charges (24 atoms, 140 k-points): 16 s on 16 vCPUs (AMD EPYC)."]}}